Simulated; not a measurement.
{"formula": "SrRuPF", "space_group": "P4/nmm", "property": "band gap", "method": {"name": "HSE06, without phonons or spin–orbit coupling", "program": "dft", "known_error": "In our tests HSE06 closed several narrow gaps, of up to 0.3 eV, and an optical one of 0.75 eV. A zero can also be false where the real crystal has a lower symmetry."}, "notes": ["The calculation keeps the crystal's symmetry, so it could miss a gap that needs orbitals or charges to order, or atoms to pair."], "structure": {"origin_choice": 2, "cell": {"a": 4.027, "c": 8.62}, "sites": [["Sr", "2c", 0.25, 0.25, 0.3354], ["Ru", "2a", 0.75, 0.25, 0], ["P", "2c", 0.25, 0.25, 0.8648], ["F", "2b", 0.75, 0.25, 0.5]], "relaxed_in": "r²SCAN", "starting_structure": "a calculated one from the Alexandria database"}, "values": {"band_gap_eV": 0.0}, "ground_state": {"method": "r²SCAN", "program": "dft", "energy_above_hull_meV_per_atom": 0, "band_gap_eV": 0.0, "magnetic_order": "none"}, "run_times": {"this_property": ["HSE06 single point, 2 runs (8 atoms, 128 k-points): 14 to 18 s each on 16 vCPUs (AMD EPYC)."]}}